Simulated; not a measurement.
{"material": "amorphous B₃₈Al₃₂Si₃₀ oxide", "family": "silicate glasses and oxynitrides", "design": {"base": "Al", "second": "Si", "second_percent": 30, "third": "B", "third_percent": 38, "fourth": null, "fourth_percent": 0, "nitrogen": 0}, "nominal_atomic_percent": {"Al": 12.08, "B": 14.34, "O": 62.26, "Si": 11.32}, "method": "One cell of this glass, which learned potentials quenched from the melt and DFT then relaxed. One cell's values scatter about the glass's. Springs kept the hot anions from pairing. So fast a quench leaves more disorder than a real glass has, and the composition may really crystallise or unmix. VASP then calculated the cells in r²SCAN+rVV10 at one k-point, without spin. A cell counts as relaxed if no force is over 0.15 eV/Å. A learned potential proposes how the ions follow a strain or a field, and directions in which it slides are pinned. That can leave one cell's modulus a fifth too high. The moduli are Voigt's averages, an upper bound. Neighbours are counted within 1.32 times the cation's usual distance to its three nearest anions, and their means are over the cations. The mean bond length averages each kind of bond's median. The formation energy is from the elements' crystals and molecules, whose runs had their own cutoff and k-meshes, with no correction. The electrons' responses are plain r²SCAN's. The spectrum is of independent electrons on a finer mesh, with the empty bands raised by HSE06's shift. Tauc's line is fitted where α is 30,000 to 200,000 per cm, and no gap is given where it ends well below the cells' lowest transitions. The index is at 633 nm, from ε∞ in a finite field, with that spectrum's dispersion.", "check_against_measurements": {"summary": "Against measurements on dense films and bulk glasses of oxides and oxynitrides, this method's mean error, and its root-mean-square error in a change, were: density 1% low and 5% (45 cases); Young's modulus 18% low and 21% (29 cases); index 1% high and 3% (34 cases); dielectric constant κ 3% low and 37% (76 cases); Tauc gap 13% low and 23% (31 cases, and 1 with no value). Over amorphous materials of all sorts, they were 1% high and 2% for 50 bond lengths, and 1% high and 13% for 53 coordination numbers. No formation energy or thermal conductivity was compared.", "properties": {"density": {"bar": "met", "least_change_taken_as_resolved": "12%"}, "Young's modulus": {"bar": "missed, with an error in a change of 21% (23% among films), against a bar of 11% and 64% for predicting no change", "least_change_taken_as_resolved": "26%"}, "refractive index": {"bar": "missed, with an error in a change of 4.1% among films, against a bar of 3.5% and 19% for predicting no change", "least_change_taken_as_resolved": "7%"}, "dielectric constant κ": {"bar": "missed, with an error in a change of 37% (45% among films), against a bar of 15% and 90% for predicting no change", "least_change_taken_as_resolved": "57%"}, "Tauc gap": {"bar": "missed, with an error in a change of 23%, against a bar of 9% and 39% for predicting no change", "least_change_taken_as_resolved": "26%"}, "mean bond length": {"bar": "missed, with an error in a change of 2.7% among films, against a bar of 2% and 22% for predicting no change", "least_change_taken_as_resolved": "4%"}, "mean coordination number": {"bar": "missed, with an error in a change of 13% (15% among films), against a bar of 10% and 69% for predicting no change", "least_change_taken_as_resolved": "17%"}}}, "atoms_in_the_cell": {"Al": 12, "B": 14, "O": 61, "Si": 11}, "density_g_per_cm3": 2.189, "youngs_modulus_gpa": 45.924, "mean_coordination": 3.784, "mean_bond_length_angstrom": 1.618, "formation_energy_ev_per_atom": -2.838, "static_dielectric_constant": 4.257, "refractive_index": 1.486, "tauc_gap_ev": 7.062, "bulk_modulus_gpa": 30.122, "shear_modulus_gpa": 18.43, "electronic_dielectric_constant": 2.185, "hse06_gap_between_levels_at_gamma_ev": 6.304, "failures": [], "structure_from_the_learned_potential": {"cubic_cell_side_angstrom": 11.125, "positions_angstrom": {"Al": [[10.967, 2.551, 8.275], [1.125, 10.549, 9.419], [0.213, 5.554, 9.918], [7.883, 3.29, 8.312], [6.724, 10.612, 9.425], [8.175, 9.805, 6.601], [4.753, 4.989, 1.622], [8.172, 3.484, 5.578], [3.379, 11.056, 6.234], [11.108, 8.314, 7.122], [1.575, 3.863, 6.001], [2.535, 3.342, 2.703]], "B": [[5.651, 7.101, 3.54], [9.699, 4.993, 1.279], [2.836, 5.357, 3.967], [6.576, 5.563, 4.192], [9.799, 0.168, 2.698], [1.976, 1.573, 7.943], [7.213, 1.151, 7.181], [8.711, 8.888, 8.667], [4.949, 2.198, 1.491], [2.591, 6.259, 6.179], [9.302, 2.492, 10.567], [10.446, 2.241, 5.479], [1.614, 1.245, 4.608], [2.957, 5.518, 10.734]], "O": [[8.185, 2.728, 0.155], [7.13, 4.472, 4.62], [3.145, 5.269, 2.642], [2.909, 6.416, 4.811], [10.559, 1.28, 2.452], [1.203, 3.097, 1.687], [5.108, 10.231, 9.707], [1.552, 2.784, 7.443], [4.058, 3.263, 1.699], [10.28, 5.105, 0.056], [8.939, 6.009, 1.811], [3.719, 9.471, 6.798], [10.905, 4.48, 8.524], [5.038, 1.357, 2.546], [7.008, 0.977, 8.511], [3.077, 0.918, 7.653], [4.514, 0.485, 5.027], [10.29, 6.749, 7.236], [10.506, 2.238, 0.004], [6.72, 3.785, 9.457], [3.686, 10.325, 2.783], [2.581, 1.586, 3.556], [8.607, 11.097, 2.062], [1.28, 9.375, 7.995], [0.053, 8.798, 5.478], [9.314, 2.545, 9.161], [4.998, 8.09, 2.991], [2.158, 7.355, 6.909], [11.11, 4.58, 5.918], [9.622, 9.281, 7.686], [10.914, 9.886, 10.248], [8.555, 9.089, 5.12], [2.603, 5.07, 6.755], [9.852, 3.859, 2.03], [9.407, 2.642, 4.729], [2.372, 4.087, 4.376], [6.274, 4.546, 0.864], [7.257, 2.524, 6.806], [5.652, 5.739, 3.059], [10.275, 1.95, 6.789], [0.29, 7.27, 9.635], [10.313, 10.422, 3.607], [8.742, 4.456, 7.075], [7.696, 10.468, 10.84], [3.412, 8.272, 9.18], [6.5, 6.897, 4.619], [10.498, 7.939, 0.849], [4.113, 8.832, 0.605], [2.566, 10.473, 10.331], [1.907, 5.112, 10.188], [8.984, 8.201, 9.773], [4.014, 5.818, 0.206], [5.684, 2.116, 0.359], [1.855, 0.185, 5.341], [8.068, 8.523, 1.604], [7.452, 9.347, 8.265], [0.664, 2.23, 4.891], [7.509, 0.222, 6.284], [0.938, 1.127, 8.822], [6.118, 10.134, 1.802], [9.966, 7.799, 3.367]], "Si": [[2.76, 8.625, 7.736], [4.005, 0.599, 3.531], [9.34, 7.571, 1.912], [10.267, 5.182, 7.132], [10.51, 8.353, 10.425], [6.687, 3.361, 11.015], [7.647, 10.067, 1.259], [4.729, 9.36, 1.993], [3.821, 9.486, 10.248], [10.009, 9.027, 4.42], [10.808, 2.618, 1.589]]}}, "structure_relaxed_by_dft": {"cubic_cell_side_angstrom": 11.012, "positions_angstrom": {"Al": [[10.804, 2.455, 8.147], [1.089, 10.489, 9.418], [0.114, 5.534, 9.665], [7.651, 2.928, 8.144], [6.638, 10.547, 9.359], [8.032, 9.528, 6.532], [4.734, 5.054, 1.557], [8.027, 3.302, 5.388], [3.368, 10.923, 6.214], [10.985, 8.081, 7.233], [1.442, 3.786, 5.846], [2.563, 3.365, 2.661]], "B": [[5.664, 7.086, 3.604], [9.648, 4.969, 1.238], [2.765, 5.423, 3.915], [6.546, 5.474, 4.097], [9.797, 0.23, 2.763], [1.969, 1.561, 7.876], [7.008, 0.991, 6.928], [8.505, 8.737, 8.652], [5.011, 2.248, 1.564], [2.427, 6.227, 6.156], [9.207, 2.445, 10.424], [10.303, 2.068, 5.366], [1.643, 1.225, 4.54], [2.887, 5.585, 10.527]], "O": [[8.127, 2.773, 0.143], [7.066, 4.329, 4.395], [3.16, 5.366, 2.614], [2.793, 6.453, 4.81], [10.642, 1.254, 2.407], [1.309, 3.097, 1.556], [5.022, 10.21, 9.698], [1.503, 2.71, 7.288], [4.124, 3.319, 1.764], [10.133, 5.091, 10.981], [8.944, 5.993, 1.844], [3.698, 9.328, 6.766], [10.707, 4.371, 8.356], [5.148, 1.45, 2.651], [6.947, 0.968, 8.32], [3.077, 0.889, 7.637], [4.539, 0.54, 5.084], [9.991, 6.583, 7.065], [10.427, 2.198, 10.97], [6.575, 3.635, 9.269], [3.719, 10.323, 2.796], [2.644, 1.646, 3.552], [8.606, 0.074, 2.108], [1.269, 9.359, 8.006], [0.083, 8.691, 5.6], [9.171, 2.397, 9.023], [5.04, 8.145, 3.168], [2.011, 7.289, 6.97], [10.84, 4.435, 5.744], [9.437, 9.072, 7.675], [10.7, 9.839, 10.156], [8.5, 8.849, 5.058], [2.387, 5.017, 6.677], [9.858, 3.835, 1.984], [9.255, 2.39, 4.588], [2.279, 4.139, 4.274], [6.228, 4.599, 0.753], [7.034, 2.335, 6.519], [5.685, 5.799, 2.948], [10.136, 1.772, 6.677], [0.133, 7.282, 9.254], [10.234, 10.417, 3.759], [8.528, 4.203, 6.931], [7.667, 10.493, 10.738], [3.369, 8.193, 9.182], [6.452, 6.743, 4.696], [10.559, 7.762, 0.762], [4.136, 8.726, 0.704], [2.487, 10.347, 10.394], [1.827, 5.245, 9.955], [8.767, 8.097, 9.796], [3.948, 5.812, 0.134], [5.674, 2.11, 0.398], [1.89, 0.157, 5.261], [8.187, 8.539, 1.583], [7.26, 9.21, 8.227], [0.657, 2.175, 4.805], [7.237, 10.989, 6.123], [0.94, 1.15, 8.79], [6.151, 10.071, 1.826], [10.122, 7.815, 3.305]], "Si": [[2.702, 8.565, 7.739], [4.074, 0.681, 3.578], [9.417, 7.538, 1.9], [9.992, 5.017, 6.964], [10.342, 8.295, 10.28], [6.623, 3.362, 10.853], [7.675, 10.064, 1.271], [4.762, 9.319, 2.065], [3.774, 9.406, 10.258], [10.007, 8.942, 4.47], [10.804, 2.591, 1.519]]}}, "run_times": ["melt and quench on the learned potential PET-MAD-S 1.6 (with VASP's single points, to correct its pressure), 6 runs (98 to 101 atoms): 7,372 to 8,475 s each on 4 vCPUs (AMD EPYC).", "r²SCAN+rVV10 relaxation in VASP, 6 runs (98 to 101 atoms): 328 to 678 s each on 16 vCPUs (AMD EPYC).", "r²SCAN response to a field in VASP, 4 runs (98 atoms): 996 to 1,457 s each on 16 vCPUs (AMD EPYC).", "r²SCAN response to a field in VASP (again, by damped steps, as the Born charges had missed their sum rule), 3 runs (98 atoms): 1,335 to 1,752 s each on 16 vCPUs (AMD EPYC).", "r²SCAN+rVV10 force constants in VASP, 4 runs (98 atoms): 463 to 591 s each on 16 vCPUs (AMD EPYC).", "r²SCAN+rVV10 elastic constants in VASP, 6 runs (98 to 101 atoms): 718 to 1,307 s each on 16 vCPUs (AMD EPYC, Intel Xeon).", "HSE06 levels in VASP, 4 runs (98 atoms): 105 to 244 s each on 16 vCPUs (AMD EPYC, Intel Xeon).", "r²SCAN optical spectrum in VASP, 4 runs (98 atoms): 514 to 914 s each on 16 vCPUs (AMD EPYC)."]}